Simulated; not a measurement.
{"formula": "TmIn3", "space_group": "Pm-3m", "property": "relaxed structure and ground state", "method": {"name": "revPBE", "program": "our DFT code", "in_general": "The crystal is relaxed with density functional theory in our DFT code, a plane-wave PAW code, using revPBE, a GGA functional, with spin. DFT starts from a learned potential's guess (PET-MAD or PET-OMat) where that lies near the starting structure, and from the starting structure too where the guess goes far. A few collinear magnetic orders are tried wherever a moment survives, and the relaxation keeps the starting symmetry unless such an order lowers it. All this is at 0 K, for perfectly ordered crystals, without zero-point energy, spin–orbit coupling, a Hubbard U or long-range dispersion forces.", "caveats": ["Holding 4f in the core can leave false steps in formation energy against La and Lu, which keep it in the valence. We haven't measured them in revPBE. A frozen 4f shell overstates the lanthanides' contraction. In our r²SCAN tests against measured cells, insulators' volumes were typically 2% too large with Pr or Nd and 1 to 2% too small with Dy to Tm, against 0.5% too large with Y, La or Lu.", "Our PAW files hold the 4f electrons of Tm in the core, as those of a trivalent ion, so its 4f moments and levels are left out unless a method treats that shell by name."]}, "notes": ["Tm is calculated as trivalent, with its 4f electrons held in the core, so their moment and levels are left out. Its PAW file is pslibrary's, regenerated by Quantum ESPRESSO 7.5's atomic code with an added f projector that was set by agreement with VASP.", "Holding 4f in the core can leave false steps in formation energy against La and Lu, which keep it in the valence. We haven't measured them in revPBE. A frozen 4f shell overstates the lanthanides' contraction. In our r²SCAN tests against measured cells, insulators' volumes were typically 2% too large with Pr or Nd and 1 to 2% too small with Dy to Tm, against 0.5% too large with Y, La or Lu."], "values": {"volume_Å3_per_atom": 25.4, "density_g_per_cm3": 8.39, "formation_energy_eV_per_atom": -0.339, "band_gap_eV": 0.0, "magnetic_order_without_4f_moments": "none"}, "structure": {"cell": {"a": 4.666}, "sites": [["Tm", "1a", 0, 0, 0], ["In", "3c", 0, 0.5, 0.5]], "relaxed_in": "revPBE", "starting_structure": "a measured one from the Crystallography Open Database", "before_relaxation": {"space_group": "Pm-3m", "cell": {"a": 4.549}, "sites": [["Tm", "1a", 0, 0, 0], ["In", "3c", 0, 0.5, 0.5]]}}, "measured": ["Measured at an unlisted temperature: a = 4.549 Å (Yatsenko et al., Journal of the Less-Common Metals 90, 95, 1983; COD 1539395). The relaxed volume is 7.9% larger."], "notes_on_the_results": {"notes": ["Relaxed TmIn₃: space group Pm-3m, 4 atoms in the primitive cell, 25.40 Å³ per atom, 8.39 g/cm³", "Neighbours: Tm has 12 In at 3.30 Å [cuboctahedron]. In has 4 Tm at 3.30 Å and 8 In at 3.30 Å [cuboctahedron].", "Formation energy: −0.339 eV per atom, from hcp Tm (space group P6_3/mmc) and tetragonal In (space group I4/mmm).", "Magnetism: no moments. No lower state came from starting with parallel or opposed spins. Tm's 4f moment is left out, since its 4f electrons are held in the core.", "Band gap (revPBE): none, so it is a metal. The density of states at the Fermi level, averaged over about 0.1 eV, is 0.59 per eV per atom."]}, "run_times": {"this_calculation": ["Our DFT code, revPBE single point, 8 runs: from 2 s (4 atoms, 500 k-points, light settings) to 15 s (8 atoms, 250 k-points, spin-polarised, light settings) on 4 vCPUs (Intel Xeon), summing to 53 s.", "Our DFT code, revPBE relaxation, 2 runs (4 atoms): 14 s (500 k-points, 7 steps) and 19 s (2,000 k-points, 4 steps) on 4 vCPUs (Intel Xeon).", "Our DFT code, revPBE single point with band energies (4 atoms, 500 k-points, bands at 85 k-points): 5 s on 4 vCPUs (Intel Xeon).", "Together these used 6.1 vCPU-minutes."]}}